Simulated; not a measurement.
{"formula": "Ta2MnPt9", "space_group": "P4/mmm", "property": "electric field gradients and quadrupole couplings", "method": {"name": "r²SCAN", "program": "dft", "known_error": "These runs use the DFT code's usual PAW data, as the ground state did."}, "notes": ["The gradients are for atoms at rest. Vzz is the tensor's principal value of largest size. A coupling is the size of eQVzz/h, for the isotope's tabulated quadrupole moment Q (Stone, IAEA, INDC(NDS)-0833, 2021). A site's number counts its element's sites in the structure's order.", "Spin–orbit coupling is left out, which can move the gradients at and beside Ta and Pt. In our tests it moved some heavy elements' by next to nothing, and Bi's in Bi₂Se₃ by over half.", "The gradients are those of the magnetic state, whose order, uneven filling of the orbitals or slight distortion can give a site a gradient or an asymmetry that the structure's symmetry forbids. Where it makes a site's atoms differ, the largest is given. An NQR line leaves out the hyperfine field of that order, which would split it.", "The remaining notes are on the crystal's structure and ground state.", "r²SCAN can give a metal moments that are too large, or that the real one lacks, and can choose the wrong order."], "caution": "Some of these results are doubtful; see the notes after them.", "structure": {"cell": {"a": 3.964, "c": 11.829}, "sites": [["Ta", "2g", 0, 0, 0.3254], ["Mn", "1a", 0, 0, 0], ["Pt", "1c", 0.5, 0.5, 0], ["Pt", "2e", 0, 0.5, 0.5], ["Pt", "2h", 0.5, 0.5, 0.3357], ["Pt", "4i", 0, 0.5, 0.1704]], "relaxed_in": "r²SCAN", "starting_structure": "a calculated one from the Alexandria database"}, "values": {"sites": {"Ta": {"Vzz_1e21_V_per_m2": -0.76, "asymmetry": 0.07, "isotope": "181Ta", "quadrupole_coupling_size_MHz": 58.3, "highest_NQR_line_MHz": 12.5}, "Mn": {"Vzz_1e21_V_per_m2": 1.4, "asymmetry": 0.01, "isotope": "55Mn", "quadrupole_coupling_size_MHz": 11.2, "highest_NQR_line_MHz": 3.35}, "Pt1": {"Vzz_1e21_V_per_m2": -5.57, "asymmetry": 0.0, "Vzz_axis": "along c"}, "Pt2": {"Vzz_1e21_V_per_m2": -8.03, "asymmetry": 0.38, "Vzz_axis": "at right angles to c"}, "Pt3": {"Vzz_1e21_V_per_m2": -7.8, "asymmetry": 0.01, "Vzz_axis": "along c"}, "Pt4": {"Vzz_1e21_V_per_m2": -9.02, "asymmetry": 0.12, "Vzz_axis": "at right angles to c"}}}, "ground_state": {"method": "r²SCAN", "program": "dft", "energy_above_hull_meV_per_atom": 26, "magnetic_order": "antiferromagnetic"}, "notes_on_the_results": {"notes": ["By Löwdin's projections in the DFT code, Pt2's d orbitals hold 8.96 electrons, and dxy + dx²−y² − (dxz + dyz)/2 − dz² is −0.04, with z along the axis of Vzz; Pt3's d orbitals hold 8.94 electrons, and dxy + dx²−y² − (dxz + dyz)/2 − dz² is −0.06, with z along the axis of Vzz; Pt4's d orbitals hold 8.97 electrons, and dxy + dx²−y² − (dxz + dyz)/2 − dz² is −0.03, with z along the axis of Vzz. These counts move charge from anions to cations, so they compare only between sites with like neighbours, and to about 0.03 electron. A positive imbalance makes Vzz more positive, but uneven p orbitals, which aren't counted, often outweigh it.", "The gradient at Pt1, Pt2, Pt3 and Pt4 is what is left of large parts that cancel.", "At Ta and Mn, a coarser mesh of k-points may change the gradient by up to a quarter, or by 0.04 × 10²¹ V/m² where it is small.", "We haven't compared a gradient at Pt1, Pt2, Pt3 and Pt4 with measurement, so the known error doesn't cover it."]}, "run_times": {"this_property": ["r²SCAN single point with electric field gradients (24 atoms, 528 k-points, spin-polarised): 2.3 min on 16 vCPUs (Intel Xeon).", "r²SCAN single point with electric field gradients on a coarser k-mesh as a check (24 atoms, 280 k-points, spin-polarised): 67 s on 16 vCPUs (Intel Xeon).", "r²SCAN single point (24 atoms, 280 k-points, spin-polarised): 83 s on 16 vCPUs (AMD EPYC).", "Together these used 77 vCPU-minutes."]}}